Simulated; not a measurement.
{"formula": "SrMg3Ni", "space_group": "Pm-3m", "property": "plasma frequency and Fermi velocity", "method": {"name": "r²SCAN", "program": "The DFT code and BoltzTraP2 26.3.1", "known_error": "In our tests on 28 metals, its plasma frequencies missed the measured ones by 13% in the median and were mostly too high, most of all in the magnets Fe and FeSn, at 1.7 and 2.6 times the measured."}, "notes": ["BoltzTraP2 interpolated the bands from 2660 irreducible k-points. The sums over the Fermi surface are at 300 K, without spin–orbit coupling. The plasma frequency is Drude's, unscreened. All electrons are taken to have one mean free path λ, which isn't calculated. Correlations that make electrons heavier are left out."], "structure": {"cell": {"a": 4.981}, "sites": [["Sr", "1a", 0, 0, 0], ["Mg", "3c", 0, 0.5, 0.5], ["Ni", "1b", 0.5, 0.5, 0.5]], "relaxed_in": "r²SCAN", "starting_structure": "a calculated one from the Alexandria database"}, "values": {"plasma_frequency_eV": 4.05, "rms_fermi_velocity_1e5_m_per_s": 5.64, "resistivity_times_mean_free_path_1e-16_ohm_m2": 18.0}, "ground_state": {"method": "r²SCAN", "program": "dft", "energy_above_hull_meV_per_atom": 82, "magnetic_order": "none"}, "notes_on_the_results": {"notes": ["On their own k-mesh, these sums have 0.49 states per eV and atom at the Fermi level."]}, "run_times": {"this_property": ["r²SCAN single point with band energies, 8 runs (5 atoms, 500 k-points): from 6 s (bands at 40 k-points) to 15 s (bands at 320 k-points) on 4 vCPUs (AMD EPYC), summing to 92 s.", "r²SCAN single point with band energies, 3 runs (5 atoms, 500 k-points): from 9 s (bands at 1,012 k-points) to 21 s (bands at 2,660 k-points) on 16 vCPUs (AMD EPYC), summing to 41 s.", "BoltzTraP2, band interpolation and Boltzmann transport, 6 runs (5 atoms, 6 bands): from 8 s (40 irreducible k-points) to 88 s (2,660 irreducible k-points) on 4 vCPUs (Intel Xeon), summing to 2.4 min.", "Together these used 27 vCPU-minutes."]}}